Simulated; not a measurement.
{"formula": "K4InNp3Se8", "space_group": "R-3m", "property": "magnetic ground state among collinear orders", "method": {"name": "r²SCAN+rVV10", "program": "dft", "known_error": "On compounds of Ce, Yb and the actinides in our tests, it told rightly whether a magnet has a net moment or is an antiferromagnet in 29 of 41, and gave moments to 30 of 43 that have no magnetic order."}, "notes": ["The moments are spins alone, and a site's is that within a sphere whose radius is about 0.4 of its atom's shortest bond.", "A label such as Se1 counts that element's sites, in the structure's order.", "The values with spin–orbit coupling rest on a further run, with no atom moved and the spins started along c. All the others leave it out. A small change in an actinide's spin doesn't show that the coupling matters little.", "The polarisation is averaged over about 0.1 eV.", "A partly filled 5f shell has several states in r²SCAN, and a calculation can end in one that is up to 0.1 eV per atom above the lowest, with another gap and another ranking of the magnetic orders.", "The moments on neptunium are the spins alone, without the orbital moment, which opposes the spin and is usually as large or larger. The real moments on neptunium, and their order, may be quite different, or they may vanish.", "r²SCAN+rVV10 can give a metal moments that are too large, or that the real one lacks, and can choose the wrong order."], "caution": "Some of these results are doubtful; see the notes after them.", "values": {"magnetic_order": "ferromagnetic", "kind_of_order_is_decided_in_this_method": false, "net_moment_μB_per_formula_unit": 11.98, "magnetisation_T": 0.29, "site_moments_μB": {"In": 0.06, "Np": 3.73, "Se1": -0.05}, "spin_polarisation_at_fermi_level_percent": 79, "with_spin_orbit": {"sizes_of_spin_moments_μB": {"Np": 3.53}, "net_spin_moment_μB_per_formula_unit": 11.55}, "without_it_on_the_same_k_points": {"sizes_of_spin_moments_μB": {"Np": 3.73}, "net_spin_moment_μB_per_formula_unit": 11.96}, "list_of_orders": [{"order": "spins opposed in none of the Np–Np pairs at 4.26 Å and all at 7.93 Å", "energy_meV_per_magnetic_atom": -0.3}, {"order": "parallel spins", "energy_meV_per_magnetic_atom": 0}, {"order": "spins opposed in 1/3 of the Np–Np pairs at 4.26 Å and 1/3 at 7.93 Å", "energy_meV_per_magnetic_atom": 4.4}, {"order": "spins opposed in 2/3 of the Np–Np pairs at 4.26 Å and 1/3 at 7.93 Å", "energy_meV_per_magnetic_atom": 14.7}]}, "structure": {"cell": {"a": 8.525, "c": 22.619}, "sites": [["K", "3a", 0, 0, 0], ["K", "9e", 0.5, 0, 0], ["In", "3b", 0, 0, 0.5], ["Np", "9d", 0.5, 0, 0.5], ["Se", "6c", 0, 0, 0.2379], ["Se", "18h", 0.1719, 0.8281, 0.0974]], "relaxed_in": "r²SCAN+rVV10", "starting_structure": "a calculated one from the Alexandria database"}, "ground_state": {"method": "r²SCAN+rVV10", "program": "dft", "energy_above_hull_meV_per_atom": 35}, "notes_on_the_results": {"notes": ["By their coarse meshes of k-points, the list's energies can be several meV off.", "The magnetic order is undecided, since the lowest states are too close to rank with confidence. One of them has opposed spins and no net moment, and the values are for another.", "No state is clearly lower than this one, of those found from five collinear starts. The list's distances and energies, per Np, are from rougher runs with fewer k-points, on the structure relaxed from parallel spins. With the full k-points, and relaxed only where that promised a gain, the best other state lies 0.2 meV per Np lower. That is so slight that parallel spins are shown by convention. The list leaves out further states, from +21 up.", "It isn't a half-metal: the minority spin has a gap of 1.35 eV, but the Fermi level lies 0.20 eV above it. r²SCAN puts the filled 5f levels of neptunium too high and the empty ones too low, which can close a gap, and then makes its magnetic order and spin polarisation unreliable.", "The ground state's bands, in r²SCAN+rVV10, touch or overlap only slightly, and that functional can close a real gap.", "Spin–orbit coupling takes the ground state's density of states at the Fermi level from 0.11 to 0.24 per eV per atom."]}}